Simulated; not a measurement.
{"formula": "La3MgO", "space_group": "Pm-3m", "property": "optical response and colour of a metal", "method": {"name": "r²SCAN+rVV10", "program": "dft", "known_error": "In our tests on 21 metals, its reflectance near 633 nm missed the measured one by 4 percentage points in the median, but by 19 to 28 in copper, TiN and AuAl₂, and in an earlier test by 38 in VN."}, "notes": ["The spectrum is that of independent particles, without local fields or spin–orbit coupling. The free electrons' damping isn't calculated, but taken as 0.1 eV. The transitions between bands are smeared by 0.1 eV, and their lifetimes, which would smooth peaks and dips, are left out.", "A reflectance is a flat surface's at normal incidence, and the colour is that of its mirror reflection in daylight. They and ε are means over polarisations. The film is free-standing and has that mean ε, and the sunlight is AM1.5G. The sphere is far smaller than the wavelength, and a value for a range is a mean over photon energy.", "r²SCAN+rVV10 misplaces the f levels of La, so the transitions from or to them are unreliable.", "The lowest plasmon is taken as the first energy at which ε₁ rises through zero with an ε₂ under 2, or under 5 if that zero is sharp. The strongest peak of energy loss can lie far higher."], "values": {"unscreened_plasma_energy_of_free_electrons_eV": 4.47, "lowest_plasmon_eV": 5.61, "interband_onset_eV": null, "reflectance_percent": {"450 nm": 60, "550 nm": 67, "633 nm": 68, "650 nm": 67}, "permittivity_at_633_nm": {"ε1": -13, "ε2": 21}, "interband_ε2": {"0.5 eV": 28, "0.75 eV": 31, "1 eV": 23, "1.25 eV": 21, "1.5 eV": 22, "2 eV": 19, "3 eV": 5.5, "5 eV": 3.6}, "plasmonic_quality_−ε1/ε2_at_633_nm": 0.6, "colour_CIELAB": {"L*": 86, "a*": -2, "b*": 5, "C*": 6}, "sunlight_absorbed_by_an_opaque_piece_percent": 37, "daylight_through_a_10_nm_film_percent": 28, "absorption_of_a_small_sphere_in_water_um2_per_um3": {"400 to 700 nm": 26, "700 to 1350 nm": 5.8}, "mean_interband_ε2_from_800_to_2500_nm": 25}, "structure": {"cell": {"a": 5.1}, "sites": [["La", "3c", 0, 0.5, 0.5], ["Mg", "1a", 0, 0, 0], ["O", "1b", 0.5, 0.5, 0.5]], "relaxed_in": "r²SCAN+rVV10", "starting_structure": "a calculated one from the Alexandria database"}, "ground_state": {"method": "r²SCAN+rVV10", "program": "dft", "energy_above_hull_meV_per_atom": 0, "magnetic_order": "none"}, "notes_on_the_results": {"notes": ["The mean ε₁ first rises through zero at 1.44 eV, but with an ε₂ of 22 that is too damped to count as a plasmon. The lowest zero that is sharp, or has little loss, is the plasmon at 5.61 eV.", "Up to 8 eV, the mean ε₂ of the transitions between bands has local peaks of 29 at 1.8 eV, 7.4 at 3.8 eV and 3.9 at 5.9 eV. It is already over 1 at 0.3 eV, the lowest energy that is looked at, so no onset is given. A clear window, in which it stays under 1 just above the plasmon, is looked for only where the plasmon lies under 5 eV.", "Between 0.5 and 5 eV, a small sphere of it in water absorbs with its most prominent peak at 3.20 eV, where its cross-section for each volume is 75 μm² per μm³ and ε is −2.9 + 4.5i. By 5 eV that cross-section has risen further, to 114. The sphere's plasmon needs ε₁ near −3.5 and a small ε₂."]}, "run_times": {"this_property": ["r²SCAN+rVV10 single point with independent-particle optics (5 atoms, 500 k-points, 73 empty bands): 2.4 min on 4 vCPUs (AMD EPYC)."]}}